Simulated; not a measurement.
{"formula": "Tl2VBr4Cl2", "space_group": "C2/m", "property": "Bader charges", "method": {"name": "r²SCAN+U+rVV10 (U = 1 eV on V), with Bader's analysis of the density", "program": "our DFT code", "known_error": "In our tests on over 100 crystals, our DFT code's and VASP's mean charges of an element differed by 0.01 e in the median, and by about 0.3 e at most, in perchlorates, where our DFT code's match a calculation with all the electrons."}, "notes": ["A Bader charge is not an oxidation state: in a salt it's usually smaller, and in an alloy it also counts how the atoms share the space.", "Our own script averages the atoms' charges, and gives any maximum of the density on a bond between two like atoms of a non-metal or metalloid to those atoms.", "The values leave out spin–orbit coupling.", "The remaining notes are on the crystal's structure and ground state.", "In our tests on five chlorides and bromides, the gap in r²SCAN with a U was up to 1.5 eV too narrow.", "r²SCAN+U+rVV10 can choose the wrong magnetic order, or give one to a crystal that really has none.", "A U can give moments to a compound with one d electron that really has none, as it does the metal SrVO₃, and VO₂, whose ions really pair."], "caution": "The crystal's structure or ground state is in some doubt; see the notes after the results.", "values": {"mean_charges_e": {"Tl": 0.74, "V": 1.81, "Br": -0.55, "Cl": -0.55}, "mean_basin_volumes_Å3": {"Tl": 30.1, "V": 9.0, "Br": 31.5, "Cl": 26.9}}, "structure": {"cell": {"a": 11.654, "b": 7.272, "c": 5.897, "beta": 94.21}, "sites": [["Tl", "4i", 0.3499, 0, 0.7389], ["V", "2a", 0, 0, 0], ["Br", "8j", 0.1046, 0.2479, 0.7969], ["Cl", "4i", 0.1399, 0, 0.2793]], "relaxed_in": "r²SCAN+U+rVV10 (U = 1 eV on V)", "starting_structure": "a calculated one from the Alexandria database"}, "ground_state": {"method": "r²SCAN+U+rVV10", "program": "our DFT code", "energy_above_hull_meV_per_atom": 39, "magnetic_order": "antiferromagnetic", "kind_of_order_is_decided_in_this_method": false}, "notes_on_the_results": {"notes": ["The remaining notes are on the crystal's structure and ground state.", "The crystal's strongest bonds, judged by their lengths, formed layers before its relaxation, and now form a three-dimensional network.", "The magnetic order is undecided, since the lowest states are too close to rank with confidence.", "The gap depends on the order: in r²SCAN+U+rVV10 and on the same k-points, another state, with a net moment of 1.0 μB per formula unit, has a gap that is 0.15 eV narrower."]}, "run_times": {"this_property": ["Our DFT code, r²SCAN+U+rVV10 single point with Bader charges (18 atoms, 120 k-points, spin-polarised): 89 s on 16 vCPUs (Intel Xeon)."]}}